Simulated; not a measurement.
{"material": "Y on ZnS(110)", "family": "semiconductors under one contact", "design": {"semiconductor": "ZnS", "face": "(110)", "contact": "Y"}, "name": "Y on ZnS(110)", "semiconductor": "ZnS", "semiconductor_face": "(110)", "contact": "Y", "contact_structure": "hcp", "contact_space_group": "P6_3/mmc", "spin": "none, so any magnetic order is left out", "terminating_element": null, "segregated_element": null, "method": "Periodic cells of alternating semiconductor and contact, each with two interfaces and its own orientation of the contact, which takes the strain. The learned potential PET-MAD chose each cell's endings and arrangement. Our DFT code then relaxed all but the semiconductor's middle in r²SCAN (PAW, 480 eV). A barrier joins r²SCAN's Fermi level to the bulk's HSE06 band edges through the electrostatic potential in that middle, with spin–orbit coupling in the valence edge. It and the interface energy are means of the cell's two interfaces. The interface energy is against the bulk semiconductor and the strained contact, whose strain energy is the learned potential's, at the chemical potentials given, which are in the middle of any range that is left free, and against the pure element for any added atoms. That with no reservoir has each cell at the potentials that favour it least, of those that the two crystals allow. A relaxation has settled once its forces are under 0.12 eV/Å and the next step promises under 0.03 eV, or once they are under 0.35 eV/Å and two steps have gained under 0.03 eV.", "check_against_measurements": {"summary": "The calculated electron barriers were compared with 84 published values, for cleanly laid metals and a few silicides on 16 semiconductors, and their difference between two semiconductors under one contact was 0.42 eV off (root mean square), or 0.38 eV without two partly finished cases. Diamond, SiC, GaN and ZnO were then set aside, as their barriers had been 0.6 to 1.2 eV off in separate checks of changing the contact, and on the other eleven it was 0.30 eV off, against 0.58 eV for predicting none, with barriers that were 0.16 eV too low on average, and nearly 0.4 eV on ZnS, ZnTe and CdTe. The difference between two contacts on one III–V crystal was worse than predicting none, and so was that between two nitrides or other such compounds on Si or Ge. On Ge, counting a later comparison, six of the seven contacts that were calculated under 0.35 eV measure 0.49 to 0.60. The ordered alloys, InAs, GaSb, AlSb, AlP, BP, BAs, BeTe, CdSe, the polar faces of CdS, compound contacts on any of these but Si and Ge, hole barriers, interface energies and the effect of changing the face are unchecked.", "properties": {"electron barrier": {"bar": "missed, with an error in a change of 0.42 eV, against a bar of 0.40 and 1.50 for predicting no change, once two partly finished cases are counted", "least_change_taken_as_resolved": "0.45 eV"}}, "failed": {"a barrier's change between two contacts on one III–V crystal": "an error in a change of 0.22 eV, against a bar of 0.40 and 0.17 for predicting no change", "a barrier's change between two nitrides or other such compounds on Si or Ge": "an error in a change of 0.36 eV, against a bar of 0.40 and 0.26 for predicting no change"}}, "notes": ["every interface is clean and at 0 K; the search lets the outer 3 to 4 Å of each crystal mix, which for a reactive metal can take up most or all of the contact, as that may be only 11 Å thick", "the search is short and can miss the lowest arrangement, and the barriers have no image lowering or band bending", "the k-mesh is shifted to leave out the zone's centre, so states at a band's very edge aren't sampled; a negative barrier means that the Fermi level lies in the band, and its size is rough", "VASP supplied the band edges' small steps from the k-mesh to the true extrema, and the spin–orbit shift"], "caution": "Some of these results are doubtful; see the notes after them.", "electron_barrier_eV": 1.1, "hole_barrier_eV": 2.26, "hse06_band_gap_eV": 3.36, "interface_energy_J_per_m2": -4.98, "interface_energy_with_no_reservoir_J_per_m2": -3.83, "values_are": "means over the cells", "cells_without_a_result": 0, "barrier_standard_error_eV": 0.27, "barrier_standard_error_is": "from the difference between a cell's two interfaces", "chemical_potentials_against_the_elements_eV": {"Zn": -0.98, "S": -0.98, "Y": 0.0}, "cells": [{"contact_face": "(10-10)", "contact_strains_percent": [3.4, -5.4], "area_angstrom2": 41.1, "formula": "S28Y20Zn22", "electron_barrier_eV": 1.1, "hole_barrier_eV": 2.26, "interface_energy_J_per_m2": -4.98, "rough_electron_barriers_at_the_semiconductors_upper_and_lower_faces_from_the_field_in_its_middle_eV": [0.83, 1.37], "k_mesh": [4, 4, 1], "largest_force_eV_per_angstrom": 0.047, "relaxation_settled": true, "thickest_mixed_layer_angstrom": 4.4, "contact_atoms": 20, "contact_atoms_over_3.6_angstrom_from_the_semiconductors": 4, "structure_from_the_learned_potential": {"lattice_angstrom": [[3.81, 5.388, 0.0], [-3.81, 5.388, 0.0], [-1.156, 3.974, 37.918]], "species": ["Y", "Y", "S", "S", "Y", "Y", "S", "S", "S", "Y", "Y", "Zn", "Zn", "Zn", "Zn", "S", "S", "S", "S", "Zn", "Zn", "S", "S", "Zn", "Zn", "S", "S", "Zn", "Zn", "S", "S", "Zn", "Zn", "S", "S", "Zn", "Zn", "S", "S", "Zn", "Zn", "S", "S", "Zn", "Zn", "S", "Zn", "Zn", "S", "Zn", "Zn", "S", "Y", "S", "Y", "S", "Y", "Y", "S", "S", "Y", "Y", "Y", "Y", "Y", "Y", "Y", "Y", "Y", "Y"], "cartesian_positions_angstrom": [[1.935, 5.894, -16.282], [-1.912, 5.911, -16.283], [0.007, 5.92, -14.364], [-0.004, 0.532, -14.3], [-1.876, 5.901, -12.409], [1.869, 5.901, -12.393], [1.918, 3.216, -12.329], [-1.938, 3.215, -12.329], [0.003, 0.667, -10.567], [-0.004, 3.339, -10.214], [-0.008, 8.808, -10.127], [1.29, 6.114, -9.445], [-1.323, 6.13, -9.463], [1.787, 7.945, -7.75], [-1.788, 7.949, -7.742], [-0.001, 3.952, -7.625], [-0.003, 9.526, -7.582], [-1.884, 6.742, -5.72], [1.886, 6.743, -5.721], [-3.809, 5.446, -5.676], [0.001, 5.38, -5.717], [0.0, 9.429, -3.81], [0.0, 4.041, -3.81], [1.905, 2.694, -3.81], [1.905, 8.082, -3.81], [-1.905, 6.735, -1.905], [1.905, 6.735, -1.905], [0.0, 0.0, -1.905], [0.0, 5.388, -1.905], [0.0, 9.429, 0.0], [0.0, 4.041, 0.0], [-1.905, 8.082, 0.0], [-1.905, 2.694, 0.0], [-1.905, 6.735, 1.905], [1.905, 6.735, 1.905], [-3.81, 5.388, 1.905], [0.0, 5.388, 1.905], [0.0, 9.429, 3.81], [0.0, 4.041, 3.81], [1.905, 2.694, 3.81], [-1.905, 2.694, 3.81], [-1.888, 6.718, 5.664], [1.893, 6.719, 5.756], [-3.797, 5.38, 5.745], [-0.001, 5.376, 5.696], [-0.008, 4.002, 7.661], [1.794, 8.13, 7.578], [-1.842, 8.032, 7.551], [0.0, 9.557, 7.74], [-0.908, 6.666, 9.349], [-3.052, 5.262, 9.913], [1.559, 7.021, 9.893], [0.145, 2.865, 10.044], [-1.27, 8.356, 11.182], [2.239, 5.383, 12.053], [-0.382, 4.562, 12.124], [1.127, 8.452, 12.438], [-2.268, 6.454, 12.774], [-0.601, 1.718, 14.284], [-0.319, 7.216, 14.523], [-0.366, 4.444, 15.013], [-0.308, 9.884, 15.294], [1.539, 7.157, 16.489], [-2.321, 7.164, 16.425], [-0.46, 7.192, 19.694], [-2.183, 4.476, 18.319], [-2.224, 9.843, 18.306], [-0.457, 1.764, 19.714], [-1.173, 7.197, 23.514], [-1.171, 12.59, 23.508]]}, "structure_relaxed_in_r2scan": {"lattice_angstrom": [[3.81, 5.388, 0.0], [-3.81, 5.388, 0.0], [-0.604, 3.955, 37.941]], "species": ["Y", "Y", "S", "S", "Y", "Y", "S", "S", "S", "Y", "Y", "Zn", "Zn", "Zn", "Zn", "S", "S", "S", "S", "Zn", "Zn", "S", "S", "Zn", "Zn", "S", "S", "Zn", "Zn", "S", "S", "Zn", "Zn", "S", "S", "Zn", "Zn", "S", "S", "Zn", "Zn", "S", "S", "Zn", "Zn", "S", "Zn", "Zn", "S", "Zn", "Zn", "S", "Y", "S", "Y", "S", "Y", "Y", "S", "S", "Y", "Y", "Y", "Y", "Y", "Y", "Y", "Y", "Y", "Y"], "cartesian_positions_angstrom": [[1.974, 5.891, -16.258], [-1.858, 5.897, -16.251], [0.046, 5.922, -14.304], [0.042, 0.532, -14.287], [-1.87, 5.885, -12.39], [1.958, 5.883, -12.389], [1.963, 3.196, -12.272], [-1.899, 3.195, -12.263], [0.038, 0.686, -10.476], [0.023, 3.355, -10.215], [0.011, 8.81, -10.135], [1.412, 6.096, -9.436], [-1.394, 6.141, -9.436], [1.825, 7.95, -7.734], [-1.813, 7.979, -7.728], [-0.002, 4.002, -7.635], [0.018, 9.481, -7.555], [-1.888, 6.748, -5.718], [1.896, 6.74, -5.715], [-3.804, 5.435, -5.68], [0.0, 5.387, -5.71], [0.0, 9.429, -3.81], [0.0, 4.041, -3.81], [1.905, 2.694, -3.81], [1.905, 8.082, -3.81], [-1.905, 6.735, -1.905], [1.905, 6.735, -1.905], [0.0, 0.0, -1.905], [0.0, 5.388, -1.905], [0.0, 9.429, 0.0], [0.0, 4.041, 0.0], [-1.905, 8.082, 0.0], [-1.905, 2.694, 0.0], [-1.905, 6.735, 1.905], [1.905, 6.735, 1.905], [-3.81, 5.388, 1.905], [0.0, 5.388, 1.905], [0.0, 9.429, 3.81], [0.0, 4.041, 3.81], [1.905, 2.694, 3.81], [-1.905, 2.694, 3.81], [-1.9, 6.715, 5.656], [1.877, 6.714, 5.74], [-3.808, 5.371, 5.759], [-0.019, 5.38, 5.692], [-0.003, 3.945, 7.564], [1.755, 8.141, 7.543], [-1.841, 8.002, 7.581], [-0.014, 9.582, 7.763], [-0.97, 6.639, 9.411], [-2.961, 5.238, 9.93], [1.5, 7.002, 9.864], [-0.045, 3.149, 10.072], [-1.334, 8.397, 11.123], [2.226, 5.425, 11.986], [-0.35, 4.551, 12.358], [1.07, 8.442, 12.453], [-2.287, 6.463, 12.683], [-0.637, 1.691, 14.252], [-0.434, 7.259, 14.518], [-0.486, 4.474, 15.088], [-0.418, 9.888, 15.279], [1.448, 7.159, 16.463], [-2.413, 7.192, 16.403], [-0.504, 7.185, 19.709], [-2.355, 4.498, 18.265], [-2.411, 9.838, 18.263], [-0.484, 1.766, 19.716], [-0.573, 7.183, 23.668], [-0.566, 12.563, 23.637]]}}], "notes_on_the_results": {"notes": ["in cell 1 the two interfaces together are rich in the semiconductor's anions, as the search could choose among a face's endings and add atoms; a real contact with fewer to draw on could have another barrier", "in its cell the two crystals have mixed, so the interface isn't abrupt: the barrier there is that of the mixed layer found, and not of the contact's own crystal and face, and the interface energy includes the heat of that reaction, as far as this thin cell and short search let it go", "the search could add or remove atoms at the chemical potentials given, as if from a reservoir, and the interface energy includes what that gained; had the two crystals been their only source, with pure elements left over, the same cells would give −3.83 J/m², or less if those elements reacted in turn", "the calculated gap is 0.2 to 0.4 eV narrower than the measured one"]}, "run_times": ["structure search with the learned potential PET-MAD, 4 runs (70 to 198 atoms): 241 to 871 s each on 16 vCPUs (AMD EPYC).", "r²SCAN relaxation in our DFT code (70 atoms): 99 s on 16 vCPUs (AMD EPYC).", "r²SCAN single point in our DFT code (70 atoms): 281 s on 16 vCPUs (Intel Xeon)."]}